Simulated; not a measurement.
{"formula": "Bi3SbAs4", "space_group": "Pm-3m", "property": "Mössbauer parameters", "of": {"nucleus": "121Sb"}, "method": {"name": "r²SCAN+rVV10", "program": "dft", "known_error": "In our tests its isomer shifts missed 16 measured ones by 0.5 mm/s on average, and its quadrupole couplings missed 83 measured ones of various elements, three of them Sb's, by 10% in the median."}, "notes": ["The parameters are for atoms at rest. Velocities are for the γ ray of 37.13 keV.", "The isomer shift is against InSb, from the density at the nucleus by a straight line that is fitted to the measured shifts of 16 sites. In our tests that line put InSb itself at +0.47 mm/s, and not at zero. How well it ranks similar crystals hasn't been tested.", "The values leave out spin–orbit coupling."], "values": {"sites": {"Sb": {"isomer_shift_mm_per_s": -4.36, "quadrupole_coupling_mm_per_s": 0}}}, "structure": {"cell": {"a": 5.92}, "sites": [["Bi", "3c", 0, 0.5, 0.5], ["Sb", "1a", 0, 0, 0], ["As", "1b", 0.5, 0.5, 0.5], ["As", "3d", 0.5, 0, 0]], "relaxed_in": "r²SCAN+rVV10", "starting_structure": "a calculated one from the Alexandria database"}, "ground_state": {"method": "r²SCAN+rVV10", "program": "dft", "energy_above_hull_meV_per_atom": 65, "magnetic_order": "none"}, "notes_on_the_results": {"notes": ["By Löwdin's projections, Sb's valence shell holds 1.83 s and 2.81 p electrons. These counts move charge from anions to cations, so they compare only between sites with like neighbours, and to about 0.03 electron. In a few test crystals an s electron was worth about −19 mm/s of shift, and a p electron +1."]}, "run_times": {"this_property": ["r²SCAN+rVV10 single point with electric field gradients (8 atoms, 2,048 k-points): 11 s on 16 vCPUs (AMD EPYC).", "r²SCAN+rVV10 single point with electric field gradients (8 atoms, 11×11×11 k-mesh): 20 s on 4 vCPUs (AMD EPYC).", "r²SCAN+rVV10 single point (8 atoms, 500 k-points): 16 s on 4 vCPUs (AMD EPYC).", "Together these used 5.3 vCPU-minutes."]}}